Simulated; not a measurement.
{"formula": "TiNiCuIn", "space_group": "F-43m", "property": "surface energy and work function", "of": {"face": "(1 1 1)", "terminations": ["In, with Ni at 0.88 Å beneath it as cut", "Cu, with Ti at 0.88 Å beneath it as cut"]}, "method": {"name": "r²SCAN on a slab", "program": "dft", "known_error": "In our r²SCAN tests, work functions were 0.2 eV too low on average and up to 0.7 (37 faces of 16 crystals), and five elements' mean surface energies within 21% of measurement; compounds' are untested."}, "notes": ["The slab has no spin, so any moment that Ni would take up at the face is left out.", "The surface stress is rough: in our test on one face of a metal, it went from 0.8 to 1.9 N/m with the mesh and the thickness.", "The cut breaks 18.5 Cu–In (2.65 Å), 18.5 Ni–Cu (3.06 Å), 18.5 Ti–In (3.06 Å), 6.2 Ni–In (2.65 Å), 6.2 Ti–Cu (2.65 Å) and 6.2 Ti–Ni (2.65 Å) bonds per nm², for the two new faces together.", "The slab's two sides differ, so its energy and stress are their means, and any pair of numbers is in the order of the terminations.", "The slab is bare and stoichiometric. A learned potential (PET-OMat) chose its cut and starting positions, from which r²SCAN relaxed it, with its middle held. A reconstruction may have been missed, and no other thickness was tried."], "values": {"mean_surface_energy_J_per_m2": 1.84, "work_function_eV": [4.08, 4.47], "mean_tensile_surface_stress_averaged_over_directions_N_per_m": 2.7, "outer_atoms_move_out_from_slab_middle_A": [{"In": -0.02}, {"Cu": -0.18}]}, "structure": {"cell": {"a": 6.126}, "sites": [["Ti", "4a", 0, 0, 0], ["Ni", "4c", 0.25, 0.25, 0.25], ["Cu", "4d", 0.75, 0.75, 0.75], ["In", "4b", 0.5, 0.5, 0.5]], "relaxed_in": "r²SCAN", "starting_structure": "a calculated one from the Open Quantum Materials Database", "slab": {"atoms": 16, "thickness_A": 14.1, "surface_cell": {"a": 4.33, "b": 4.33, "gamma": 120.0}}}, "ground_state": {"method": "r²SCAN", "program": "dft", "energy_above_hull_meV_per_atom": 12, "magnetic_order": "none"}, "notes_on_the_results": {"notes": ["Another cut of this face gives 1.87 J/m², as the mean of its two sides."]}, "run_times": {"this_property": ["The learned potential PET-OMat, first guess at the structure, which DFT may not use (4 atoms): 9 s on 4 vCPUs (AMD EPYC).", "The learned potential PET-OMat, screening and relaxations of candidate slabs, 3 runs (at most 112 atoms): from 36 s (1 face) to 1.7 min (8 faces) on 16 vCPUs (AMD EPYC), summing to 3.1 min.", "r²SCAN relaxation in a fixed cell, 6 runs (cell with vacuum): from 24 s (16 atoms, 81 k-points, 4 steps) to 3.4 min (40 atoms, 45 k-points, 6 steps) on 16 vCPUs (Intel Xeon), summing to 11 min.", "r²SCAN single point, 7 runs: from 41 s (20 atoms, 169 k-points, cell with vacuum) to 3.2 min (40 atoms, 91 k-points, cell with vacuum) on 16 vCPUs (Intel Xeon), summing to 13 min.", "r²SCAN single point, 5 runs: from 53 s (16 atoms, 169 k-points, cell with vacuum) to 2.0 min (4 atoms, 3,510 k-points) on 4 vCPUs (Intel Xeon), summing to 6.5 min.", "Together these used 7.8 vCPU-hours.", "These runs were for 6 cuts of its faces together."]}}